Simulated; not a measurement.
{"formula": "Ca2Ag3ZnSn4", "space_group": "P-4m2", "property": "Mössbauer parameters", "of": {"nucleus": "119Sn"}, "method": {"name": "r²SCAN", "program": "dft", "known_error": "In our tests its isomer shifts missed 27 measured ones by 0.12 mm/s on average, and its splittings were typically a quarter off, and too large for tin(II)."}, "notes": ["The parameters are for atoms at rest. Velocities are for the γ ray of 23.87 keV. The splitting has the sign of eQVzz, for the excited level's tabulated quadrupole moment Q of −132 mb (Stone, IAEA, INDC(NDS)-0833, 2021). A site's number counts its element's sites in the structure's order.", "The isomer shift is against CaSnO₃ or SnO₂, from the density at the nucleus by a straight line that is fitted to the measured shifts of 27 sites. How well it ranks similar crystals hasn't been tested.", "Spin–orbit coupling is left out, which can move the gradients at and beside Sn. In our tests it moved some heavy elements' by next to nothing, and Bi's in Bi₂Se₃ by over half.", "The remaining notes are on the crystal's structure and ground state.", "r²SCAN puts grey tin, the reference for Sn, about 0.1 eV per atom too far below white tin, the metal (against the real difference in Mehl et al., arXiv:2010.07168). So a metal's formation energy can be about 0.1 eV too high for each Sn atom, as our fit to measured intermetallics also finds, with a wide scatter. That changes its energy above the hull only where elemental Sn is a competing phase."], "structure": {"cell": {"a": 4.402, "c": 12.343}, "sites": [["Ca", "2g", 0, 0.5, 0.2374], ["Ag", "1a", 0, 0, 0], ["Ag", "2g", 0, 0.5, 0.649], ["Zn", "1b", 0.5, 0.5, 0], ["Sn", "1c", 0.5, 0.5, 0.5], ["Sn", "1d", 0, 0, 0.5], ["Sn", "2g", 0, 0.5, 0.8652]], "relaxed_in": "r²SCAN", "starting_structure": "a calculated one from the Alexandria database"}, "values": {"sites": {"Sn1": {"isomer_shift_mm_per_s": 2.19, "quadrupole_splitting_mm_per_s": 0.96, "Vzz_1e21_V_per_m2": -11.6, "asymmetry": 0, "Vzz_axis": "along c"}, "Sn2": {"isomer_shift_mm_per_s": 2.18, "quadrupole_splitting_mm_per_s": 1.01, "Vzz_1e21_V_per_m2": -12.1, "asymmetry": 0, "Vzz_axis": "along c"}, "Sn3": {"isomer_shift_mm_per_s": 1.79, "quadrupole_splitting_mm_per_s": 0.52, "Vzz_1e21_V_per_m2": -6.22, "asymmetry": 0.23, "Vzz_axis": "along c (towards a neighbouring Ag)"}}, "mean_isomer_shift_mm_per_s": 1.99}, "ground_state": {"method": "r²SCAN", "program": "dft", "energy_above_hull_meV_per_atom": 43, "magnetic_order": "none"}, "notes_on_the_results": {"notes": ["By Löwdin's projections, Sn1's valence shell holds 1.54 s and 2.94 p electrons, of which the p orbital along the axis of Vzz holds 1.21 electrons, and the two across it 0.87 each on average; Sn2's valence shell holds 1.54 s and 2.94 p electrons, of which the p orbital along the axis of Vzz holds 1.21 electrons, and the two across it 0.87 each on average; Sn3's valence shell holds 1.54 s and 3.63 p electrons, of which the p orbital along the axis of Vzz holds 1.25 electrons, and the two across it 1.19 each on average. These counts move charge from anions to cations, so they compare only between sites with like neighbours, and to about 0.03 electron. In our tests such counts followed large changes of a gradient, but not always those of about 10%. In a few test crystals an s electron was worth about +3.6 mm/s of shift, and a p electron −0.4."]}, "run_times": {"this_property": ["r²SCAN single point with electric field gradients (10 atoms, 1,690 k-points): 23 s on 16 vCPUs (AMD EPYC).", "r²SCAN single point with electric field gradients (10 atoms, 768 k-points): 64 s on 4 vCPUs (AMD EPYC).", "r²SCAN single point (10 atoms, 384 k-points): 44 s on 4 vCPUs (AMD EPYC).", "Together these used 13 vCPU-minutes."]}}